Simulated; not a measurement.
{"formula": "SnSe2", "space_group": "Ibam", "property": "spin–orbit splittings at the band edges", "method": {"name": "r²SCAN with spin–orbit coupling", "program": "dft", "known_error": "In our tests on 11 semiconductors with no atom heavier than tellurium, r²SCAN's split-off energies were typically 5% under the measured ones (in Carrier and Wei, arXiv:cond-mat/0403409), while its gaps are usually too narrow, and its spin splittings have had only one test against measurement (Sakano et al., arXiv:1205.3005)."}, "notes": ["The bands, and so the gap, were made self-consistent with spin–orbit coupling, with no atom moved.", "The crystal has an inversion, which with time reversal keeps every level twofold, so no band's spins are split.", "Coordinates of k are in the reciprocal axes of the conventional cell.", "The remaining notes are on the crystal's structure and ground state.", "The gap in r²SCAN+rVV10 is typically 20 to 30% too narrow, by our tests."], "values": {"r²SCAN_gap_without_the_coupling_eV": 1.57, "r²SCAN_gap_with_the_coupling_eV": 1.47, "valence_top_at": "Γ", "conduction_bottom_at": "zone-boundary point k = (0, 1, 0)", "valence_spin_splitting_meV": 0, "valence_spin_splitting_coefficient_α_eV_Å": 0, "conduction_spin_splitting_meV": 0, "conduction_spin_splitting_coefficient_α_eV_Å": 0}, "measured": ["Measured on SnSe2 (P-3m1): band gap 1.0 eV.", "Measured on SnSe2 (CdI2 type (C6), P-3m1): band gap 1.0 eV (indirect).", "Measured on SnSe2 (trigonal, P-3m1): band gap 0.97 eV."], "structure": {"cell": {"a": 6.401, "b": 9.19, "c": 6.651}, "sites": [["Sn", "4a", 0, 0, 0.25], ["Se", "8j", 0.2286, 0.1383, 0]], "relaxed_in": "r²SCAN+rVV10", "starting_structure": "a guess, made by putting other elements into a known structure and scaling its cell"}, "ground_state": {"method": "r²SCAN+rVV10", "program": "dft", "energy_above_hull_meV_per_atom": 113, "magnetic_order": "none"}, "notes_on_the_results": {"notes": ["Without the coupling, neither edge is a threefold level that lies clear of the other bands, so no split-off energy is given.", "The remaining notes are on the crystal's structure and ground state.", "The crystal lies 113 meV per atom above another structure of this formula, a measured one (COD 1548807) in space group P-3m1."]}, "run_times": {"this_property": ["r²SCAN single point, 2 runs (6 atoms): 8 s (48 k-points) and 11 s (192 k-points) on 4 vCPUs (AMD EPYC).", "r²SCAN single point with band energies, 2 runs (6 atoms, 48 k-points): 7 s (bands at 8 k-points) and 16 s (bands at 76 k-points) on 4 vCPUs (AMD EPYC).", "r²SCAN+SOC single point with band energies (6 atoms, 48 k-points, with a search for the band edges over many further k-points): 9 s on 16 vCPUs (AMD EPYC).", "Together these used 5.2 vCPU-minutes."]}}